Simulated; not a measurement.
{"formula": "Ca2Pd7", "space_group": "R-3m", "property": "electric field gradients and quadrupole couplings", "method": {"name": "r²SCAN", "program": "our DFT code", "known_error": "In our tests on 74 crystals, none a known magnet or with a U, 83 quadrupole couplings lay typically 10% from the measured ones, but small ones can be far off, and in four salts with nearly degenerate d orbitals Fe's Mössbauer splittings were mostly 1.6 to 3 times too large."}, "notes": ["The gradients are for atoms at rest. Vzz is the tensor's principal value of largest size. A coupling is the size of eQVzz/h, for the isotope's tabulated quadrupole moment Q (Stone, IAEA, INDC(NDS)-0833, 2021). A site's number counts its element's sites in the structure's order.", "The gradients are those of the magnetic state, whose order, uneven filling of the orbitals or slight distortion can give a site a gradient or an asymmetry that the structure's symmetry forbids. Where it makes a site's atoms differ, the largest is given. An NQR line leaves out the hyperfine field of that order, which would split it."], "caution": "Some of these results are doubtful; see the notes after them.", "values": {"sites": {"Ca1": {"Vzz_1e21_V_per_m2": 0.83, "asymmetry": 0.0, "Vzz_axis": "along c", "isotope": "43Ca", "quadrupole_coupling_size_MHz": 0.816, "highest_NQR_line_MHz": 0.175}, "Ca2": {"Vzz_1e21_V_per_m2": 2.77, "asymmetry": 0.0, "Vzz_axis": "along c", "isotope": "43Ca", "quadrupole_coupling_size_MHz": 2.73, "highest_NQR_line_MHz": 0.585}, "Pd1": {"Vzz_1e21_V_per_m2": -7.07, "asymmetry": 0.0, "isotope": "105Pd", "quadrupole_coupling_size_MHz": 113, "highest_NQR_line_MHz": 33.8}, "Pd2": {"Vzz_1e21_V_per_m2": -2.37, "asymmetry": 0.0, "isotope": "105Pd", "quadrupole_coupling_size_MHz": 37.9, "highest_NQR_line_MHz": 11.4}, "Pd3": {"Vzz_1e21_V_per_m2": -1.4, "asymmetry": 0.0, "isotope": "105Pd", "quadrupole_coupling_size_MHz": 22.4, "highest_NQR_line_MHz": 6.73}, "Pd4": {"Vzz_1e21_V_per_m2": 2.55, "asymmetry": 0.64, "isotope": "105Pd", "quadrupole_coupling_size_MHz": 40.7, "highest_NQR_line_MHz": 11.4}, "Pd5": {"Vzz_1e21_V_per_m2": -5.27, "asymmetry": 0.81, "isotope": "105Pd", "quadrupole_coupling_size_MHz": 84.1, "highest_NQR_line_MHz": 22.9}}}, "structure": {"cell": {"a": 5.335, "c": 39.796}, "sites": [["Ca", "6c", 0, 0, 0.3522], ["Ca", "6c", 0, 0, 0.4499], ["Pd", "3a", 0, 0, 0], ["Pd", "6c", 0, 0, 0.111], ["Pd", "6c", 0, 0, 0.2227], ["Pd", "9d", 0.5, 0, 0.5], ["Pd", "18h", 0.1654, 0.8346, 0.7215]], "relaxed_in": "r²SCAN", "starting_structure": "a calculated one from the Alexandria database"}, "ground_state": {"method": "r²SCAN", "program": "our DFT code", "energy_above_hull_meV_per_atom": 0, "magnetic_order": "ferromagnetic", "kind_of_order_is_decided_in_this_method": false}, "notes_on_the_results": {"notes": ["The gradient at Pd1, Pd2, Pd3, Pd4 and Pd5 is what is left of large parts that cancel. In our repeats of gradients over 0.3 × 10²¹ V/m² that passed our other checks, our DFT code's and VASP's sizes differed by over a quarter at 3 of 36 sites of Pd and 12 of 55 of Pt.", "At Pd1, Pd2, Pd3, Pd4 and Pd5, a coarser mesh of k-points may change the gradient by up to a quarter, or by 0.04 × 10²¹ V/m² where it is small.", "Where the asymmetry is near 1, Vzz's sign and axis say little.", "The remaining notes are on the crystal's structure and ground state.", "The magnetic order is undecided, since the lowest states are too close to rank with confidence. DFT often gives a metal weak moments that the real one lacks, so this one's may not be real."]}, "run_times": {"this_property": ["Our DFT code, r²SCAN single point with electric field gradients, 2 runs (18 atoms, spin-polarised): 53 s (338 k-points) and 67 s (722 k-points) on 16 vCPUs."]}}